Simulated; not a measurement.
{"formula": "FrBaSbS4", "space_group": "P2_1/m", "property": "electric field gradients and quadrupole couplings", "method": {"name": "r²SCAN+rVV10", "program": "dft", "known_error": "In our tests on 74 crystals, 83 quadrupole couplings of various elements lay typically 10% from the measured ones, and within 25% four times in five, though small ones can be far off."}, "notes": ["The gradients are for atoms at rest. Vzz is the tensor's principal value of largest size. A coupling is the size of eQVzz/h, for the isotope's tabulated quadrupole moment Q (Stone, IAEA, INDC(NDS)-0833, 2021). A site's number counts its element's sites in the structure's order.", "Spin–orbit coupling is left out, which can move the gradients at and beside Sb. In our tests it moved some heavy elements' by next to nothing, and Bi's in Bi₂Se₃ by over half.", "We haven't compared a gradient at Fr with measurement, so the known error doesn't cover it.", "The remaining notes are on the crystal's structure and ground state.", "Nearly all the compounds of Fr from which the hull is built are copies of like elements' compounds, so a missing competing phase is likelier than usual.", "The gap in r²SCAN+rVV10 is typically 20 to 30% too narrow, by our tests."], "caution": "Some of these results are doubtful; see the notes after them.", "values": {"sites": {"Fr": {"Vzz_1e21_V_per_m2": 11.0, "asymmetry": 0.97}, "Ba": {"Vzz_1e21_V_per_m2": -6.28, "asymmetry": 0.41, "isotope": "137Ba", "quadrupole_coupling_size_MHz": 35.8, "highest_NQR_line_MHz": 18.4}, "Sb": {"Vzz_1e21_V_per_m2": 2.85, "asymmetry": 0.85, "Vzz_axis": "towards a neighbouring S", "isotope": "121Sb", "quadrupole_coupling_size_MHz": 37.5, "highest_NQR_line_MHz": 10.2}, "S1": {"Vzz_1e21_V_per_m2": 17.7, "asymmetry": 0.04, "isotope": "33S", "quadrupole_coupling_size_MHz": 29.7, "highest_NQR_line_MHz": 14.9}, "S2": {"Vzz_1e21_V_per_m2": 19.7, "asymmetry": 0.04, "isotope": "33S", "quadrupole_coupling_size_MHz": 33.1, "highest_NQR_line_MHz": 16.5}, "S3": {"Vzz_1e21_V_per_m2": 18.6, "asymmetry": 0.04, "isotope": "33S", "quadrupole_coupling_size_MHz": 31.2, "highest_NQR_line_MHz": 15.6}}}, "structure": {"cell": {"a": 7.105, "b": 7.119, "c": 9.741, "beta": 108.53}, "sites": [["Fr", "2e", 0.2066, 0.25, 0.4274], ["Ba", "2e", 0.2685, 0.25, 0.9544], ["Sb", "2e", 0.6961, 0.25, 0.8077], ["S", "2e", 0.879, 0.25, 0.0554], ["S", "2e", 0.9012, 0.25, 0.6634], ["S", "4f", 0.5152, 0.0097, 0.2333]], "relaxed_in": "r²SCAN+rVV10", "starting_structure": "a guess, made by putting other elements into another crystal's structure, with its cell estimated from like compounds, by learned potentials and a fit to DFT's volumes"}, "ground_state": {"method": "r²SCAN+rVV10", "program": "dft", "energy_above_hull_meV_per_atom": 0, "magnetic_order": "none"}, "notes_on_the_results": {"notes": ["By Löwdin's projections, Sb's p orbital along the axis of Vzz holds 0.84 electrons, and the two across it 0.84 each on average. These counts move charge from anions to cations, so they compare only between sites with like neighbours, and to about 0.03 electron. In our tests an imbalance of under 0.2 electron followed the gradient poorly.", "Where the asymmetry is near 1, Vzz's sign and axis say little."]}, "run_times": {"this_property": ["r²SCAN+rVV10 single point with electric field gradients (14 atoms, 90 k-points): 30 s on 16 vCPUs (Intel Xeon).", "r²SCAN+rVV10 single point (14 atoms, 90 k-points): 26 s on 16 vCPUs (Intel Xeon).", "Together these used 15 vCPU-minutes."]}}